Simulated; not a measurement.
{"formula": "Ra2PaAmO6", "space_group": "Fm-3m", "property": "altermagnetism and spin splitting", "method": {"name": "r²SCAN", "program": "dft", "known_error": "Its classing of a given order agreed with a second analysis for all 137 antiferromagnets in our tests, so it is as sure as the calculated order and structure."}, "notes": ["These values belong to the calculated collinear order, which may well not be the real one, and another order would have others.", "In the calculated order, spins are opposed in half of the Am–Am pairs at 6.36 Å and in all at 8.99 Å. The real crystal's pattern can be another.", "The values leave out spin–orbit coupling.", "The remaining notes are on the crystal's structure and ground state.", "Nearly all the compounds of Am and Ra from which the hull is built are copies of like elements' compounds, so a missing competing phase is likelier than usual.", "Few compounds of Pa have been made, so a missing competing phase is likelier than usual.", "A partly filled 5f shell has several states in r²SCAN, and a calculation can end in one that is up to 0.1 eV per atom above the lowest, with another gap and another ranking of the magnetic orders. In our tests against measurement, r²SCAN bound trivalent americium too weakly, by about 0.8 eV for each Am atom, and tetravalent by 0.4. So it can make americium divalent where it really isn't.", "The moments on americium are the spins alone, without the orbital moment. In trivalent americium, the usual kind, the orbital moment cancels the spin, so americium may really have no moment.", "r²SCAN puts the filled 5f levels of americium too high and the empty ones too low, so the real gap may be much wider than r²SCAN's, as it was by 1.5 to 2 eV in our tests of three dioxides.", "With spin–orbit coupling a gap in r²SCAN is usually too narrow, so it needn't be nearer the real one than the gap without.", "r²SCAN can choose the wrong magnetic order, or give one to a crystal that really has none."], "caution": "The crystal's structure or ground state is in some doubt; see the notes after the results.", "structure": {"cell": {"a": 8.995}, "sites": [["Ra", "8c", 0.25, 0.25, 0.25], ["Pa", "4a", 0, 0, 0], ["Am", "4b", 0.5, 0.5, 0.5], ["O", "24e", 0.242, 0, 0]], "relaxed_in": "r²SCAN", "starting_structure": "a guess, made by putting other elements into another crystal's structure, with its cell estimated from like compounds, by learned potentials and a fit to DFT's volumes"}, "values": {"is_altermagnet": false, "largest_spin_moment_within_a_sphere_μB": 5.35}, "ground_state": {"method": "r²SCAN", "program": "dft", "energy_above_hull_meV_per_atom": 0, "magnetic_order": "antiferromagnetic", "kind_of_order_is_decided_in_this_method": false}, "notes_on_the_results": {"notes": ["It isn't an altermagnet, since a translation takes one spin's atoms to the other's, which makes the two spins' bands the same at every k-point. None of the orders that were searched is one.", "The remaining notes are on the crystal's structure and ground state.", "The magnetic order is undecided, since the lowest states are too close to rank with confidence.", "The gap depends on the order: in r²SCAN and on the same k-points, another state, with a net moment of 6.0 μB per formula unit, has a gap that is 0.14 eV narrower.", "In its magnetic order, a distortion strains the crystal by up to 0.7% and shifts atoms by up to 0.05 Å, which is averaged out in the structure that is given."]}}